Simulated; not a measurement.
{"material": "La₀.₅Bi₀.₅Al₀.₂₅Sc₀.₇₅O₃/PbTiO₃ on PbTiO₃(001)", "family": "junctions of perovskite oxides", "design": {"substrate": "PbTiO3", "face": "001", "first": "La0.5Bi0.5Al0.25Sc0.75O3", "second": "PbTiO3"}, "junction": "La₀.₅Bi₀.₅Al₀.₂₅Sc₀.₇₅O₃/PbTiO₃ on PbTiO₃(001)", "structure": "perovskite", "substrate": "PbTiO₃", "face": "(001)", "method": {"program": "dft", "version": "0.2.0 for most permittivities and relaxations of superlattices", "settings": "PAW at 520 eV. Each layer is relaxed in r²SCAN as a strained bulk crystal. Its band edges are those of a dielectric-dependent hybrid, which is PBE0 with its share of exact exchange set once to the inverse of the layer's electronic permittivity in r²SCAN. r²SCAN adds the shifts from a finer k-mesh and from spin–orbit coupling. The potentials at the atoms of an r²SCAN superlattice line up the two layers, whose middles are held while the interfaces relax, and the barriers are the mean of its two interfaces'."}, "check_against_measurements": {"summary": "The barrier for holes was compared with five measured junctions (Schafranek et al., 2011; Treske et al., 2015; Baniecki et al., 2017; Kim et al., 2019; Hoffmann et al., 2026), which are too few for a verdict. Two of the five are photoemission values that their authors think 0.3 and 0.4 eV too small, and two more junctions were left out since laboratories disagree. Its mean error was 0.58 eV in a value, more than the measured values' mean size of 0.34 eV, and 0.43 eV in a change between two junctions, which beats predicting no change (0.73 eV) only through one of the five. Two barriers calculated as 1.1 eV were measured as 0.16 and 0.30 eV, and one calculated as −0.54 eV as 0.15 eV. HSE06, which hadn't been chosen beforehand, did better on the same five, with 0.37 eV in a value and 0.16 eV in a change. The barrier for electrons did worse than predicting no change, with a mean error of 1.2 eV on six junctions, whose values were derived from valence offsets and gaps, or from tunnelling fits that their authors call underestimates (Kim et al., 2017 and 2019; Cho et al., 2021). Alloys and the gaps are unchecked.", "properties": {"barrier for holes": {"bar": "missed, with too few cases, an error in a change of 0.43 eV, against a bar of 0.35 and 0.73 for predicting no change, and an error in a value of 0.58 eV, against a bar of 0.17", "least_change_taken_as_resolved": "0.75 eV"}}, "failed": {"barrier for electrons": "an error in a change of 0.83 eV, against a bar of 0.13 and 0.27 for predicting no change"}}, "warnings": "An alloy is one small ordered cell, the interfaces are undoped, and the atoms don't vibrate. Whether a layer could be grown, or would relax its strain, separate or take another structure, is untested. Each bulk layer keeps a centre of inversion, so a ferroelectric is calculated unpolarised. The superlattice's free planes can polarise. In five junctions with a titanate, barring their moves in the plane changed the r²SCAN line-up by up to 0.05 eV. Relaxed in the DFT code's r²SCAN, eleven alloys' lattice constants lay from 0.1% below to 0.8% above the interpolated ones, so an alloy's strains can be out by that much. Two B cations in equal amounts are in rock-salt order, whose gap may be far from a random alloy's. The layers share an AO plane at one interface and a BO₂ plane at the other, and the barriers are the mean of the two. Those planes leave no charge even where the cations' valences differ, so any electron gas is left out.", "definitions": "The barrier for electrons is the second layer's conduction edge less the first's, and that for holes is the first's valence edge less the second's. Of the four methods, the last is the result, and the only one that the check against measurements speaks of. The substrate only sets the lattice in the plane. Strain is positive under tension, against a lattice that in an alloy is interpolated linearly between calculated ones.", "barriers_from_the_first_layer_into_the_second_eV": {"r²SCAN": {"electrons": -1.676, "holes": 0.143}, "HSE06": {"electrons": -1.465, "holes": 0.065}, "dielectric-dependent hybrid": {"electrons": -1.682, "holes": -0.158}, "that hybrid with spin–orbit coupling": {"electrons": -1.062, "holes": -0.147}}, "calculated_alignment": "straddling (type I)", "layers": [{"material": "La₀.₅Bi₀.₅Al₀.₂₅Sc₀.₇₅O₃", "is_an_ordered_model_of_an_alloy": true, "strains_along_the_cell_vectors_in_the_plane_percent": [-1.08, -1.08], "principal_strains_in_the_plane_percent": [-1.08, -1.08], "strain_along_the_growth_percent": 1.44, "mean_bonds_A": {"Al–O": 1.948, "Sc–O": 2.09}, "mean_B_O_B_angles_degrees": {"in the plane": 149.3, "across the plane": 151.6}, "electronic_permittivity_r2scan": 5.33, "share_of_exact_exchange": 0.188, "orbitals_of_the_edges_r2scan": {"valence": {"O 2p": 0.805, "La 4f": 0.008, "Bi 6s": 0.174}, "conduction": {"O 2s": 0.052, "O 2p": 0.138, "Sc 3d": 0.102, "La 5d": 0.05, "La 4f": 0.026, "Bi 6p": 0.619}}, "gap_eV": {"r²SCAN": 3.402, "HSE06": 4.082, "dielectric-dependent hybrid": 4.34, "that hybrid with spin–orbit coupling": 3.676}, "structure_before_relaxing_A": {"symbols": ["O", "O", "O", "O", "O", "O", "O", "O", "O", "O", "O", "O", "Al", "Sc", "Sc", "Sc", "La", "Bi", "La", "Bi"], "cell": [[5.564, 0.0, 0.0], [0.0, 5.564, 0.0], [0.0, 0.0, 8.007214]], "positions": [[1.2519, 1.5301, -0.200179], [4.0339, 1.2519, 0.200179], [1.5301, 4.3121, -0.200179], [4.3121, 4.0339, 0.200179], [0.278202, 0.0, 2.001803], [2.503798, 2.782, 2.001803], [1.2519, 1.5301, 4.203786], [4.0339, 1.2519, 3.803428], [1.5301, 4.3121, 4.203786], [4.3121, 4.0339, 3.803428], [-0.278202, 0.0, 6.00541], [3.060202, 2.782, 6.00541], [0.0, 0.0, 0.0], [2.782, 2.782, 0.0], [0.0, 0.0, 4.003607], [2.782, 2.782, 4.003607], [2.782, 0.0, 2.001803], [0.0, 2.782, 2.001803], [2.782, 0.0, 6.00541], [0.0, 2.782, 6.00541]]}, "structure_after_relaxing_A": {"symbols": ["O", "O", "O", "O", "O", "O", "O", "O", "O", "O", "O", "O", "Al", "Sc", "Sc", "Sc", "La", "Bi", "La", "Bi"], "cell": [[5.564, 0.0, 0.0], [0.0, 5.564, 0.0], [0.019549, -0.01385, 8.069418]], "positions": [[1.115771, 1.543429, 7.691304], [4.010867, 1.107, 0.298438], [1.572681, 4.44315, 7.770979], [4.467777, 4.006722, 0.378114], [0.445795, 0.166718, 1.914513], [2.244973, 2.851149, 2.002973], [1.099642, 1.685501, 4.526689], [3.832088, 1.035472, 3.738818], [1.751461, 4.514679, 4.3306], [4.483907, 3.864649, 3.542728], [5.137753, -0.180568, 6.154905], [3.338575, 2.699001, 6.066445], [-0.0, -0.0, -0.0], [2.782, 2.782, -0.0], [0.009774, -0.006925, 4.034709], [2.791774, 2.775075, 4.034709], [2.83883, -0.186859, 1.993963], [-0.026425, 2.574592, 1.924059], [2.744719, 0.173009, 6.075455], [0.045974, 2.975558, 6.145359]]}}, {"material": "PbTiO₃", "is_an_ordered_model_of_an_alloy": false, "strains_along_the_cell_vectors_in_the_plane_percent": [0.0, 0.0], "principal_strains_in_the_plane_percent": [-0.0, -0.0], "strain_along_the_growth_percent": -0.04, "mean_bonds_A": {"Ti–O": 1.969}, "mean_B_O_B_angles_degrees": {"in the plane": 175.1, "across the plane": 173.2}, "electronic_permittivity_r2scan": 7.59, "share_of_exact_exchange": 0.132, "orbitals_of_the_edges_r2scan": {"valence": {"O 2p": 0.735, "Pb 6s": 0.264}, "conduction": {"Ti 3d": 0.999}}, "gap_eV": {"r²SCAN": 1.869, "HSE06": 2.681, "dielectric-dependent hybrid": 2.5, "that hybrid with spin–orbit coupling": 2.467}, "structure_before_relaxing_A": {"symbols": ["O", "O", "O", "O", "O", "O", "O", "O", "O", "O", "O", "O", "Ti", "Ti", "Ti", "Ti", "Pb", "Pb", "Pb", "Pb"], "cell": [[5.564, 0.0, 0.0], [0.0, 5.564, 0.0], [0.0, 0.0, 7.869]], "positions": [[1.2519, 1.5301, -0.196717], [4.0339, 1.2519, 0.196717], [1.5301, 4.3121, -0.196717], [4.3121, 4.0339, 0.196717], [0.278211, 0.0, 1.96725], [2.503789, 2.782, 1.96725], [1.2519, 1.5301, 4.131217], [4.0339, 1.2519, 3.737783], [1.5301, 4.3121, 4.131217], [4.3121, 4.0339, 3.737783], [-0.278211, 0.0, 5.90175], [3.060211, 2.782, 5.90175], [0.0, 0.0, 0.0], [2.782, 2.782, 0.0], [0.0, 0.0, 3.9345], [2.782, 2.782, 3.9345], [2.782, 0.0, 1.96725], [0.0, 2.782, 1.96725], [2.782, 0.0, 5.90175], [0.0, 2.782, 5.90175]]}, "structure_after_relaxing_A": {"symbols": ["O", "O", "O", "O", "O", "O", "O", "O", "O", "O", "O", "O", "Ti", "Ti", "Ti", "Ti", "Pb", "Pb", "Pb", "Pb"], "cell": [[5.564, 0.0, 0.0], [0.0, 5.564, 0.0], [0.0, 0.0, 7.865504]], "positions": [[1.386644, 1.395378, 7.780727], [4.168644, 1.386622, 0.084777], [1.395356, 4.177378, 7.780727], [4.177356, 4.168622, 0.084777], [0.11745, 0.000307, 1.966376], [2.66455, 2.782307, 1.966376], [1.386644, 1.395378, 4.017528], [4.168644, 1.386622, 3.847975], [1.395356, 4.177378, 4.017528], [4.177356, 4.168622, 3.847975], [5.44655, -0.000307, 5.899128], [2.89945, 2.781693, 5.899128], [-0.0, 0.0, 0.0], [2.782, 2.782, 0.0], [-0.0, 0.0, 3.932752], [2.782, 2.782, 3.932752], [2.786169, -0.000458, 1.966376], [-0.004169, 2.781542, 1.966376], [2.777831, 0.000458, 5.899128], [0.004169, 2.782458, 5.899128]]}}], "superlattice": {"thicknesses_A": {"La₀.₅Bi₀.₅Al₀.₂₅Sc₀.₇₅O₃": 22.2, "PbTiO₃": 25.6}, "atoms_held": [1, 3, 6, 8, 11, 14, 17, 20, 23, 26, 29, 31, 34, 36, 39, 42, 45, 48, 51, 53, 56, 59, 63, 66, 70, 73, 76, 79, 82, 85, 89, 92, 95, 98, 102, 105, 108, 111, 115, 118], "structure_before_relaxing_A": {"symbols": ["O", "O", "O", "O", "O", "O", "O", "O", "O", "O", "O", "O", "O", "O", "O", "O", "O", "O", "O", "O", "O", "O", "O", "O", "O", "O", "O", "O", "O", "O", "O", "O", "O", "Al", "Al", "Al", "Sc", "Sc", "Sc", "Sc", "Sc", "Sc", "Sc", "Sc", "La", "La", "La", "Bi", "Bi", "Bi", "La", "La", "Bi", "Bi", "Bi", "O", "O", "O", "O", "O", "O", "O", "O", "O", "O", "O", "O", "O", "O", "O", "O", "O", "O", "O", "O", "O", "O", "O", "O", "O", "O", "O", "O", "O", "O", "O", "O", "O", "O", "O", "O", "O", "O", "O", "Ti", "Ti", "Ti", "Ti", "Ti", "Ti", "Ti", "Ti", "Ti", "Ti", "Ti", "Ti", "Ti", "Pb", "Pb", "Pb", "Pb", "Pb", "Pb", "Pb", "Pb", "Pb", "Pb", "Pb", "Pb", "Pb"], "cell": [[5.564, 0.0, 0.0], [0.0, 5.564, 0.0], [0.05376, -0.038087, 47.753788]], "positions": [[1.149982, 1.519191, 47.375674], [1.115771, 1.543429, 7.691304], [1.13532, 1.529579, 15.760722], [4.030416, 1.09315, 8.367856], [4.049965, 1.0793, 16.437274], [1.606892, 4.418912, 47.455349], [1.572681, 4.44315, 7.770979], [1.59223, 4.4293, 15.840397], [4.487326, 3.992872, 8.447532], [4.506875, 3.979022, 16.51695], [0.445795, 0.166718, 1.914513], [0.465344, 0.152868, 9.983931], [0.484893, 0.139018, 18.053349], [2.244973, 2.851149, 2.002973], [2.264522, 2.837299, 10.072391], [2.284071, 2.823449, 18.141809], [1.099642, 1.685501, 4.526689], [1.119191, 1.671651, 12.596107], [1.13874, 1.657801, 20.665525], [3.832088, 1.035472, 3.738818], [3.851637, 1.021622, 11.808236], [3.871186, 1.007772, 19.877654], [1.751461, 4.514679, 4.3306], [1.77101, 4.500829, 12.400018], [1.790559, 4.486979, 20.469436], [4.483907, 3.864649, 3.542728], [4.503456, 3.850799, 11.612146], [4.523005, 3.836949, 19.681564], [5.137753, 5.383432, 6.154905], [5.157302, 5.369582, 14.224323], [3.338575, 2.699001, 6.066445], [3.358124, 2.685151, 14.135863], [3.377673, 2.671301, 22.205281], [0.0, -0.0, 0.0], [0.019549, 5.55015, 8.069418], [0.039098, 5.5363, 16.138836], [2.801549, 2.76815, 8.069418], [2.821098, 2.7543, 16.138836], [0.009774, 5.557075, 4.034709], [0.029323, 5.543225, 12.104127], [0.048872, 5.529375, 20.173545], [2.791774, 2.775075, 4.034709], [2.811323, 2.761225, 12.104127], [2.830872, 2.747375, 20.173545], [2.83883, 5.377141, 1.993963], [2.858379, 5.363291, 10.063381], [2.877928, 5.349441, 18.132799], [5.537575, 2.574592, 1.924059], [5.557124, 2.560742, 9.993477], [5.576673, 2.546892, 18.062895], [2.744719, 0.173009, 6.075455], [2.764268, 0.159159, 14.144873], [0.045974, 2.975558, 6.145359], [0.065523, 2.961708, 14.214777], [0.085072, 2.947858, 22.284195], [1.440404, 1.35729, 24.072499], [1.440404, 1.35729, 31.938003], [1.440404, 1.35729, 39.803507], [4.222404, 1.348534, 24.242053], [4.222404, 1.348534, 32.107557], [4.222404, 1.348534, 39.973061], [4.168644, 1.386622, 0.084777], [1.449116, 4.139291, 24.072499], [1.449116, 4.139291, 31.938003], [1.449116, 4.139291, 39.803507], [4.231116, 4.130534, 24.242053], [4.231116, 4.130535, 32.107557], [4.231116, 4.130535, 39.973061], [4.177356, 4.168622, 0.084777], [0.17121, 5.52622, 26.123652], [0.17121, 5.52622, 33.989156], [0.17121, 5.52622, 41.85466], [2.71831, 2.74422, 26.123652], [2.71831, 2.744219, 33.989156], [2.71831, 2.74422, 41.85466], [1.440404, 1.35729, 28.174804], [1.440404, 1.35729, 36.040308], [1.440404, 1.35729, 43.905812], [4.222404, 1.348534, 28.005251], [4.222404, 1.348534, 35.870755], [4.222404, 1.348534, 43.736259], [1.449116, 4.139291, 28.174804], [1.449116, 4.139291, 36.040308], [1.449116, 4.139291, 43.905812], [4.231116, 4.130535, 28.005251], [4.231116, 4.130535, 35.870755], [4.231116, 4.130535, 43.736259], [5.50031, 5.525606, 22.1909], [5.50031, 5.525606, 30.056404], [5.50031, 5.525606, 37.921908], [5.50031, 5.525606, 45.787412], [2.95321, 2.743605, 30.056404], [2.95321, 2.743605, 37.921908], [2.95321, 2.743605, 45.787412], [0.05376, 5.525912, 24.157276], [0.05376, 5.525912, 32.02278], [0.05376, 5.525912, 39.888284], [2.83576, 2.743912, 24.157276], [2.83576, 2.743912, 32.02278], [2.83576, 2.743912, 39.888284], [2.782, 2.782, 0.0], [0.05376, 5.525912, 28.090028], [0.05376, 5.525912, 35.955532], [0.05376, 5.525912, 43.821036], [2.83576, 2.743912, 28.090028], [2.83576, 2.743912, 35.955532], [2.83576, 2.743912, 43.821036], [2.839929, 5.525454, 26.123652], [2.839929, 5.525454, 33.989156], [2.839929, 5.525454, 41.85466], [0.049591, 2.743454, 26.123652], [0.049591, 2.743454, 33.989156], [0.049591, 2.743454, 41.85466], [2.831591, 5.526371, 22.1909], [2.831591, 5.526371, 30.056404], [2.831591, 5.526371, 37.921908], [2.831591, 5.526371, 45.787412], [0.057929, 2.74437, 30.056404], [0.057929, 2.74437, 37.921908], [0.057929, 2.74437, 45.787412]]}, "structure_after_relaxing_A": {"symbols": ["O", "O", "O", "O", "O", "O", "O", "O", "O", "O", "O", "O", "O", "O", "O", "O", "O", "O", "O", "O", "O", "O", "O", "O", "O", "O", "O", "O", "O", "O", "O", "O", "O", "Al", "Al", "Al", "Sc", "Sc", "Sc", "Sc", "Sc", "Sc", "Sc", "Sc", "La", "La", "La", "Bi", "Bi", "Bi", "La", "La", "Bi", "Bi", "Bi", "O", "O", "O", "O", "O", "O", "O", "O", "O", "O", "O", "O", "O", "O", "O", "O", "O", "O", "O", "O", "O", "O", "O", "O", "O", "O", "O", "O", "O", "O", "O", "O", "O", "O", "O", "O", "O", "O", "O", "Ti", "Ti", "Ti", "Ti", "Ti", "Ti", "Ti", "Ti", "Ti", "Ti", "Ti", "Ti", "Ti", "Pb", "Pb", "Pb", "Pb", "Pb", "Pb", "Pb", "Pb", "Pb", "Pb", "Pb", "Pb", "Pb"], "cell": [[5.564, 0.0, 0.0], [0.0, 5.564, 0.0], [0.05376, -0.038087, 47.753788]], "positions": [[1.497664, 1.26604, 47.720917], [1.115771, 1.543429, 7.691304], [1.12445, 1.539271, 15.770031], [4.030416, 1.09315, 8.367856], [4.049703, 1.104444, 16.406366], [1.476633, 4.114073, 47.637463], [1.572681, 4.44315, 7.770979], [1.569682, 4.440115, 15.84107], [4.487326, 3.992872, 8.447532], [4.453104, 4.027047, 16.511179], [0.344706, -0.180302, 1.919514], [0.465344, 0.152868, 9.983931], [0.437088, 0.181971, 18.014003], [2.485858, 2.843964, 1.946468], [2.264522, 2.837299, 10.072391], [2.312386, 2.787982, 18.118551], [1.123857, 1.683039, 4.536241], [1.119191, 1.671651, 12.596107], [1.003022, 1.770562, 20.429141], [3.782406, 0.995639, 3.766537], [3.851637, 1.021622, 11.808236], [3.907052, 1.057547, 19.75797], [1.734691, 4.513324, 4.273722], [1.77101, 4.500829, 12.400018], [1.825629, 4.541165, 20.241717], [4.511305, 3.856267, 3.64314], [4.503456, 3.850799, 11.612146], [4.597988, 3.766908, 20.020563], [5.142874, 5.391605, 6.155079], [5.157302, 5.369582, 14.224323], [3.339164, 2.711318, 6.061797], [3.358124, 2.685151, 14.135863], [3.194552, 2.697885, 22.225419], [0.02832, 0.008506, 0.015004], [0.019549, 5.55015, 8.069418], [0.006131, 5.534906, 16.101649], [2.801549, 2.76815, 8.069418], [2.839268, 2.774211, 16.127018], [-0.010776, 5.626486, 4.070491], [0.029323, 5.543225, 12.104127], [0.069092, 5.55068, 20.117292], [2.799663, 2.784545, 4.020478], [2.811323, 2.761225, 12.104127], [2.765339, 2.733749, 20.154526], [2.806337, 5.494786, 1.934111], [2.858379, 5.363291, 10.063381], [2.841892, 5.369822, 18.070227], [5.540466, 3.11292, 1.848337], [5.557124, 2.560742, 9.993477], [5.617129, 2.445949, 18.113846], [2.72667, 0.174877, 6.056751], [2.764268, 0.159159, 14.144873], [0.039382, 2.996944, 6.137569], [0.065523, 2.961708, 14.214777], [-0.146297, 3.036687, 22.050809], [1.444718, 1.317064, 24.026722], [1.440404, 1.35729, 31.938003], [1.444001, 1.421069, 39.814357], [4.222445, 1.255407, 24.29135], [4.222404, 1.348534, 32.107557], [4.247439, 1.405048, 39.974958], [4.211551, 1.363195, 0.250628], [1.508368, 4.097564, 24.033589], [1.449116, 4.139291, 31.938003], [1.493081, 4.212094, 39.831435], [4.302518, 4.017085, 24.311571], [4.231116, 4.130535, 32.107557], [4.243964, 4.172189, 39.961211], [4.255636, 4.17664, 0.305558], [0.219466, 5.41904, 26.134183], [0.17121, 5.52622, 33.989156], [0.190443, 5.607171, 41.879857], [2.72859, 2.633499, 26.13579], [2.71831, 2.744219, 33.989156], [2.773035, 2.819854, 41.886977], [1.476479, 1.269868, 28.19084], [1.440404, 1.35729, 36.040308], [1.474145, 1.38998, 43.944151], [4.22335, 1.268724, 28.019962], [4.222404, 1.348534, 35.870755], [4.29354, 1.425891, 43.782981], [1.447731, 4.060049, 28.196141], [1.449116, 4.139291, 36.040308], [1.488873, 4.189064, 43.94844], [4.258215, 4.048717, 28.011848], [4.231116, 4.130535, 35.870755], [4.238497, 4.182451, 43.798154], [5.414801, 5.315397, 22.22712], [5.508661, 5.45109, 30.060864], [5.50031, 5.525606, 37.921908], [5.526092, 5.587019, 45.86142], [2.962228, 2.671524, 30.061959], [2.95321, 2.743605, 37.921908], [3.03349, 2.782749, 45.834124], [0.040842, 5.648739, 24.180191], [0.05376, 5.525912, 32.02278], [0.027449, 5.423796, 39.91353], [2.826784, 2.848179, 24.189038], [2.83576, 2.743912, 32.02278], [2.821612, 2.647116, 39.880929], [2.71551, 2.657895, 0.009332], [0.058561, 5.635159, 28.10032], [0.05376, 5.525912, 35.955532], [0.007867, 5.404996, 43.922208], [2.833353, 2.852289, 28.104744], [2.83576, 2.743912, 35.955532], [2.812043, 2.614591, 43.833394], [2.814751, 5.71879, 26.136642], [2.839929, 5.525454, 33.989156], [2.734395, 5.301669, 41.876679], [0.020915, 2.941491, 26.122455], [0.049591, 2.743454, 33.989156], [-0.014248, 2.507771, 41.872641], [2.765275, 5.643027, 22.165731], [2.831872, 5.672856, 30.069058], [2.831591, 5.526371, 37.921908], [2.726287, 5.306828, 45.818739], [0.048186, 2.893261, 30.066499], [0.057929, 2.74437, 37.921908], [-0.044284, 2.561771, 45.811422]]}}, "run_times": ["r²SCAN relaxation of a strained layer in the DFT code, 4 runs (20 atoms): 33 to 50 s each on 16 vCPUs (AMD EPYC).", "r²SCAN bands and permittivity of a strained layer in the DFT code, 2 runs (20 atoms): 102 to 195 s each on 16 vCPUs (Intel Xeon).", "r²SCAN, HSE06, dielectric-dependent hybrid and spin–orbit levels of a strained layer in the DFT code, 2 runs (20 atoms): 115 to 130 s each on 16 vCPUs (AMD EPYC).", "r²SCAN relaxation of the superlattice (120 atoms): 622 s on 16 vCPUs (Intel Xeon)."]}